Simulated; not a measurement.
{"formula": "MnRh4Zn2Sn", "space_group": "P4/mmm", "property": "magnetic ground state among collinear orders", "method": {"name": "r²SCAN", "program": "dft", "known_error": "On metals of V to Ni other than oxides and halides in our tests, it told rightly whether a magnet has a net moment or is an antiferromagnet in 82 of 96, made strong magnets' net moments 14% too large on average, and gave moments to 13 of 22 that have no magnetic order. Its competing phases and elements may have used any of our builds. Put on one zero, their energies agreed within 0.13 meV per atom in nine of ten, but about one magnetic run in fifty ended in another state."}, "notes": ["The moments are spins alone, and a site's is that within a sphere whose radius is about 0.4 of its atom's shortest bond.", "The values with spin–orbit coupling rest on a further run, with no atom moved and the spins started along c. All the others leave it out.", "Plain r²SCAN's moments in the antiferromagnetic metals that we tested were about right where the measured ones are large, but 1 to 2 μB too high where those are about 2 μB or less. Plain r²SCAN also gives moments, small or large, to many metals that have no magnetic order."], "caution": "Some of these results are doubtful; see the notes after them.", "values": {"magnetic_order": "antiferromagnetic", "kind_of_order_is_decided_in_this_method": true, "net_moment_μB_per_formula_unit": 0.0, "site_moments_μB": {"Mn": [3.95, -3.95], "Rh": [0.1, -0.1, 0.0]}, "with_spin_orbit": {"sizes_of_spin_moments_μB": {"Mn": 3.95}}, "without_it_on_the_same_k_points": {"sizes_of_spin_moments_μB": {"Mn": 3.95}}, "list_of_orders": [{"order": "the ground state's order (spins opposed in half of the Mn–Mn pairs at 4.33 Å, none at 6.10 Å and all at 6.12 Å)", "energy_meV_per_magnetic_atom": -40}, {"order": "spins opposed in half of the Mn–Mn pairs at 4.33 Å, all at 6.10 Å and all at 6.12 Å", "energy_meV_per_magnetic_atom": -28}, {"order": "parallel spins", "energy_meV_per_magnetic_atom": 0}, {"order": "spins opposed in all of the Mn–Mn pairs at 4.33 Å, none at 6.10 Å and none at 6.12 Å", "energy_meV_per_magnetic_atom": 11.8}]}, "structure": {"cell": {"a": 4.322, "c": 6.109}, "sites": [["Mn", "1a", 0, 0, 0], ["Rh", "4i", 0, 0.5, 0.2462], ["Zn", "1b", 0, 0, 0.5], ["Zn", "1c", 0.5, 0.5, 0], ["Sn", "1d", 0.5, 0.5, 0.5]], "relaxed_in": "r²SCAN", "starting_structure": "a calculated one from the Open Quantum Materials Database"}, "ground_state": {"method": "r²SCAN", "program": "dft", "energy_above_hull_meV_per_atom": 9}, "notes_on_the_results": {"notes": ["By their coarse meshes of k-points, the list's energies can be several meV off.", "Spins are opposed in half of the Mn–Mn pairs at 4.32 Å and in 2/3 at 6.11 Å. The spins form alternating (100) layers, 4.3 Å apart.", "This is the lowest state found from six collinear starts. The list's distances and energies, per Mn, are from rougher runs with fewer k-points, on the structure relaxed from parallel spins. With the two compared states relaxed and with the full k-points, this state lies 25 meV per Mn below parallel spins. The list leaves out further states, from +13.4 up."]}}